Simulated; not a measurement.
{"formula": "NaPb2AlF8", "space_group": "P-1", "property": "relaxed structure and formation energy", "method": {"name": "r²SCAN", "program": "dft", "known_error": "On oxides and halides in our tests, it missed measured formation enthalpies by 0.07 eV per atom and volumes by 1% on average. Its competing phases and elements may have used any of our builds. Put on one zero, their energies agreed within 0.13 meV per atom in nine of ten, but about one magnetic run in fifty ended in another state."}, "notes": ["DFT took every step of the relaxation. No distortion of lower symmetry was looked for, except any that an order of spins or orbitals brings, so the crystal may be unstable against one.", "The values with spin–orbit coupling rest on a further run, with no atom moved. All the others leave it out. In our tests on four compounds of Pb, formation energies lay 0.12 eV per atom below measured enthalpies on average without the coupling, and 0.03 below with it.", "The hull is built from a list of measured and predicted phases of these elements, in the same method. Most of those were relaxed by a learned potential and then loosely by DFT, which in a few left the potential's cell as it was.", "Without spin–orbit coupling, which lowers free atoms of Tl, Pb, Bi and Po, the cohesive energy is too high.", "A label such as F1 counts that element's sites, in the structure's order.", "The formation energy is relative to bcc Na, fcc Pb, fcc Al and F₂ molecules.", "Our list of phases has no other structure of this formula, so none was compared.", "Without spin–orbit coupling, the gap in r²SCAN of a halide of Tl or Pb is typically about 10% too narrow.", "With spin–orbit coupling a gap in r²SCAN is usually too narrow, so it needn't be nearer the real one than the gap without."], "caution": "Some of these results are doubtful; see the notes after them.", "values": {"formation_energy_eV_per_atom": -3.032, "energy_above_hull_meV_per_atom": 64, "cohesive_energy_eV_per_atom": 4.48, "band_gap_eV": 5.18, "gap_is_direct": false, "least_direct_gap_eV": 5.35, "density_g_per_cm3": 5.53, "volume_Å3_per_atom": 15.41, "magnetic_order": "none", "formation_energy_with_spin_orbit_eV_per_atom": -2.97, "band_gap_with_spin_orbit_eV": 4.83, "least_direct_gap_with_spin_orbit_eV": 4.99, "dimensions_of_bonding": 3, "is_polar": false, "nearest_neighbours_Å": {"Al–F": 1.79, "Na–F": 2.19, "Pb–F": 2.35}, "neighbours": {"Na": "6 F (2 at 2.19, 2 at 2.38 and 2 at 2.93 Å) [2 more F at 3.38 Å]", "Pb": "7 F at 2.35 to 2.75 Å [1 more F at 3.28 Å]", "Al": "6 F (2 at 1.79, 2 at 1.81 and 2 at 1.85 Å) [AlF₆ octahedron]", "F1": "1 Al at 1.81 Å, 2 Pb at 2.71 and 2.75 Å and 1 Na at 2.93 Å", "F2": "1 Al at 1.85 Å, 1 Pb at 2.37 Å and 1 Na at 2.38 Å", "F3": "1 Al at 1.79 Å and 2 Pb at 2.52 and 2.71 Å", "F4": "1 Na at 2.19 Å and 2 Pb at 2.35 and 2.36 Å"}, "shortest_distances_of_other_pairs_Å": {"Pb–Al": 3.45, "Na–Al": 3.52, "Pb–Pb": 3.55, "Na–Pb": 3.86}, "lowest_mixture_of_other_formulas": [{"formula": "Pb3Al2F12", "space_group": "P2_1/c", "share_of_atoms": 0.472, "formation_energy_eV_per_atom": -3.201, "structure_is_from": "the Materials Project"}, {"formula": "Na3AlF6", "space_group": "P2_1/c", "share_of_atoms": 0.278, "formation_energy_eV_per_atom": -3.403, "structure_is_from": "the Materials Project"}, {"formula": "PbF2", "space_group": "Fm-3m", "share_of_atoms": 0.25, "formation_energy_eV_per_atom": -2.557, "structure_is_from": "the Materials Project"}], "energy_above_that_mixture_meV_per_atom": 64, "lower_form_from_a_second_start": {"space_group": "P-1", "cell": {"a": 5.318, "b": 6.202, "c": 6.573, "alpha": 73.69, "beta": 105.23, "gamma": 106.65}, "sites": [["Na", "1a", 0, 0, 0], ["Pb", "2i", 0.4148, 0.643, 0.6997], ["Al", "1b", 0, 0, 0.5], ["F", "2i", 0.2306, 0.9677, 0.3572], ["F", "2i", 0.2247, 0.925, 0.7569], ["F", "2i", 0.162, 0.3043, 0.4738], ["F", "2i", 0.263, 0.3484, -0.0128]]}}, "structure": {"cell": {"a": 5.044, "b": 5.365, "c": 7.037, "alpha": 83.96, "beta": 101.75, "gamma": 95.14}, "sites": [["Na", "1a", 0, 0, 0], ["Pb", "2i", 0.3936, 0.5166, 0.7235], ["Al", "1b", 0, 0, 0.5], ["F", "2i", 0.1004, 0.7389, 0.3929], ["F", "2i", 0.1986, 0.8962, 0.7418], ["F", "2i", 0.2869, 0.1921, 0.4423], ["F", "2i", 0.2706, 0.3438, 0.0174]], "relaxed_in": "r²SCAN", "before_relaxation": {"source": "a calculated one from the Alexandria database", "space_group": "P-1", "cell": {"a": 4.967, "b": 5.278, "c": 7.331, "alpha": 90.81, "beta": 90.96, "gamma": 90.77}, "sites": [["Na", "1a", 0, 0, 0], ["Pb", "2i", 0.4435, 0.4901, 0.7383], ["Al", "1b", 0, 0, 0.5], ["F", "2i", 0.143, 0.7568, 0.3468], ["F", "2i", 0.177, 0.8816, 0.7072], ["F", "2i", 0.281, 0.2155, 0.455], ["F", "2i", 0.3033, 0.3095, 0.0242]]}}, "notes_on_the_results": {"notes": ["The crystal's relaxation moved far from the starting structure.", "Through its 6 F, Na shares edges with 2 Pb and 2 Al, and corners with 6 Pb. Through its 7 F, Pb shares edges with 1 Na, 3 Pb and 2 Al, and corners with 3 Na and 1 Al. Through its 6 F, Al shares edges with 2 Na and 4 Pb, and corners with 2 Pb.", "Started from a learned potential's guess instead, DFT relaxes the crystal into another form, with space group P-1 and 16.28 Å³ per atom, which is 21 meV per atom lower, and which the energy above the hull doesn't count.", "Neighbours in that form: Na has 6 F (2 at 2.20, 2 at 2.33 and 2 at 2.44 Å). Pb has 7 F at 2.31 to 2.74 Å [1 more F at 3.06 Å]. Al has 6 F (2 at 1.81 and 4 at 1.82 Å) [AlF₆ octahedron]. F1 has 1 Al at 1.81 Å, 1 Na at 2.33 Å and 2 Pb at 2.60 and 2.74 Å. F2 has 1 Al at 1.82 Å, 1 Pb at 2.41 Å and 1 Na at 2.44 Å. F3 has 1 Al at 1.82 Å and 2 Pb at 2.68 and 2.74 Å. F4 has 1 Na at 2.20 Å and 2 Pb at 2.31 and 2.36 Å. The shortest Na–Al distance is 3.29 Å, Pb–Al 3.34 Å, Na–Pb 3.71 Å and Pb–Pb 3.83 Å.", "The other values and the later notes are of the crystal, and not of that form.", "No moments survive from a start with parallel spins.", "The band gap is indirect, from the zone-boundary point k = (0.5, 0, −0.5) to the zone-boundary point k = (0, 0.5, 0). The least direct gap lies at the zone-boundary point k = (0, 0.5, 0). Here k is in the reciprocal axes of the conventional cell."]}, "run_times": {"relaxation_and_ground_state": ["The learned potential PET-MAD, first guess at the structure, which DFT may not use (12 atoms): 13 s on 4 vCPUs (AMD EPYC).", "r²SCAN single point, 3 runs (12 atoms): from 13 s (40 k-points) to 26 s (60 k-points, spin-polarised) on 4 vCPUs (Intel Xeon), summing to 64 s.", "r²SCAN single point, 2 runs (12 atoms): 10 s (240 k-points) and 12 s (210 k-points) on 16 vCPUs (Intel Xeon).", "r²SCAN relaxation, 5 runs (12 atoms): from 5 s (60 k-points, 2 steps) to 27 s (60 k-points, 19 steps) on 16 vCPUs (Intel Xeon), summing to 58 s.", "r²SCAN single point with band energies (12 atoms, 60 k-points, bands at 179 k-points): 9 s on 16 vCPUs (Intel Xeon).", "r²SCAN single point with band energies, 2 runs (12 atoms, 60 k-points): 17 s (bands at 60 k-points) and 19 s (bands at 30 k-points) on 4 vCPUs (Intel Xeon).", "r²SCAN+SOC single point with band energies, 2 runs (12 atoms, 40 k-points): 9 s (with a search for the band edges over many further k-points) and 10 s (bands at 13 k-points) on 16 vCPUs (Intel Xeon).", "Together these used 36 vCPU-minutes."]}}